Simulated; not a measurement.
{"material": "amorphous SiO₂/largely crystalline HfO₂ with an oxide layer of 75% Eu and 25% U", "family": "dipole layers between amorphous silica and largely crystalline hafnia", "design": {"dopant": "Eu", "codopant": "U", "share": 25}, "added_cations_1e14_per_cm2": {"Eu": 5.44, "U": 1.81}, "method": "Learned potentials made this structure. NEP89 quenched the two films, and PET-MAD relaxed them, and then, with every mass set to 25 u, melted the middle of the stack at 5000 K, held it at 3200 K for 4.5 ps, cooled it to 1400 K in 9 ps and then to 100 K, and relaxed it. r²SCAN in VASP at 420 eV (PAW, Γ point, dipole correction) then relaxed it for up to 12 steps, towards 0.12 eV/Å. Atoms tagged 0 stayed where the potentials put them, and those tagged 2 moved as one body. A threshold shift is the vacuum step of a blank, which is the same stack with a layer of HfO₂, less this stack's. The learned potential is poor for open 4f shells, so it melted Y in place of Eu, and only the DFT relaxation tells the two apart. There Eu is trivalent, with its 4f electrons held in the core, so their levels are left out of the gap. Our DFT code has no PAW file of Eu, Gd or Yb with 4f in the core, so VASP calculated these cells. The undoped ones are our DFT code's.", "check_against_measurements": "This method missed its check: for six elements, differences between mean shifts were 0.32 V off, where 0.25 was allowed and predicting no change gives 0.44. That supports a large change's direction, and not its size. The other quantities are unchecked. No measured shift was compared for Eu. No measured shift was compared for U.", "limits": "There is no silicon channel, gate metal or fixed charge, and the layer was put at the interface by hand. The potentials have no explicit long-range electrostatics. PET-MAD's energies favour large dipoles more than r²SCAN's do, so it probably exaggerates differences between layers. The slab's free faces can set its gap. The melt's height is fixed by an assumed volume for each oxide, which the added thickness mostly repeats.", "note": "This is one small glass. Its step scatters from glass to glass by 0.6 to 1.2 V, depending on the layer, so only the mean of many is a prediction. A state's shares are of its weight inside VASP's PAW spheres, and another division would give other shares.", "zero_of_the_shifts": "The blank only adds HfO₂ to HfO₂, which should shift nothing, yet its vacuum step lies 0.26 ± 0.05 V from that of the stack with no layer, for an unknown cause. So the zero of these shifts is unsure by about that much, and those from the blank were mostly more negative than the measured ones.", "threshold_shift_of_all_cells_V": {"mean": -0.337, "standard_error": 0.071, "cells": 123, "mean_from_the_stack_with_no_layer": -0.099}, "r2SCAN": {"vacuum_step_hafnia_less_silica_eV": -0.425, "slab_gap_eV": 1.24, "highest_filled_state_shares": {"O": 0.93, "Si": 0.0, "Hf": 0.07, "U": 0.0, "Eu": 0.0}, "lowest_empty_state_shares": {"O": 0.05, "Si": 0.0, "Hf": 0.01, "U": 0.94, "Eu": 0.01}, "threshold_shift_V": -0.842, "largest_force_left_eV_per_angstrom": 0.094, "dopants": {"Eu": {"effective_coordination_number": 5.35, "oxygen_bond_angstrom": 2.298, "share_of_its_oxygens_on_Si": 0.41, "share_of_its_oxygens_on_Hf": 0.53}, "U": {"effective_coordination_number": 4.07, "oxygen_bond_angstrom": 2.01, "share_of_its_oxygens_on_Si": 0.1, "share_of_its_oxygens_on_Hf": 0.6}}, "Si_O_Si_bridges": 41, "oxygens_on_one_Si": 14, "O_O_bonds": 0}, "structure_from_the_learned_potentials": {"cell_angstrom": [10.5, 10.5, 30.0], "elements": "O O Si O O O O O O Si Si O Si Si Si O O O Si O O O Si O O O Si Si O O Si O O O Si O Si O O Si O O O O O Si O Si O Si Si O O Si Si Si O O O O O Si O O O O Si Si O O O O Hf O O Hf Hf O O Hf O O O Hf O O O O O O O O O Hf O O O Hf Hf O O Hf O Hf O O Hf O Hf O Hf O O O Hf O Hf Hf O O O O O Hf Hf O Hf Hf Hf Hf O O O O O O Hf O O O O Hf O O O O O O O O O U O O Eu O Eu O Eu Eu O O Eu U Eu O O", "tags": "01111011100000101111101111100001011011100010001001100011011011101101010121122121111122211211222211222111122221212111122222112112111111221122222211111111111111111111111", "positions_angstrom": [[4.499, 5.243, 8.251], [2.039, 2.74, 9.882], [6.911, 0.87, 17.145], [5.227, 9.28, 14.219], [3.313, 0.189, 13.106], [5.368, 9.921, 8.081], [5.73, 10.227, 17.086], [10.071, 3.452, 12.448], [2.624, 7.982, 12.289], [0.792, 3.009, 8.901], [7.914, 2.068, 6.627], [8.447, 5.785, 8.76], [2.76, 0.124, 5.886], [0.438, 2.083, 6.116], [7.814, 5.586, 10.26], [2.792, 8.955, 5.473], [2.244, 5.428, 13.319], [8.427, 6.734, 11.236], [2.694, 6.897, 13.634], [6.204, 5.702, 10.178], [8.415, 1.569, 11.621], [0.823, 3.657, 5.732], [3.61, 8.311, 10.965], [6.336, 1.23, 10.035], [5.863, 0.757, 12.625], [4.057, 2.245, 14.659], [3.147, 3.037, 10.972], [3.788, 9.513, 8.274], [1.086, 4.467, 8.182], [6.609, 2.054, 5.622], [2.963, 7.455, 6.304], [3.943, 6.93, 10.267], [4.731, 3.863, 5.996], [6.065, 3.196, 12.293], [4.649, 5.551, 9.831], [4.02, 1.155, 5.468], [5.716, 7.713, 14.202], [3.582, 8.139, 17.864], [4.273, 6.888, 14.317], [8.201, 5.135, 7.303], [9.337, 1.757, 5.874], [6.716, 5.608, 6.734], [4.208, 1.849, 10.952], [8.079, 3.522, 7.331], [2.84, 0.066, 7.506], [6.01, 0.874, 8.496], [3.859, 4.447, 10.708], [5.057, 2.26, 6.154], [9.622, 5.495, 6.533], [9.184, 2.97, 11.216], [5.779, 1.879, 11.425], [3.342, 8.028, 7.781], [1.396, 0.926, 5.426], [5.08, 5.308, 6.722], [2.937, 1.711, 13.647], [8.721, 0.13, 12.368], [7.493, 1.018, 7.817], [10.304, 10.355, 12.293], [5.98, 5.064, 15.87], [1.676, 6.366, 6.321], [8.38, 0.19, 16.874], [4.852, 10.07, 12.878], [9.994, 2.816, 9.814], [4.261, 6.503, 5.923], [3.235, 9.415, 9.835], [8.958, 7.993, 13.679], [0.707, 5.04, 6.67], [8.016, 7.839, 12.35], [0.707, 1.94, 7.698], [4.092, 2.512, 18.591], [5.08, 1.998, 7.767], [4.87, 9.033, 11.666], [9.035, 4.712, 23.035], [0.272, 10.248, 18.661], [6.369, 1.927, 16.03], [3.784, 2.125, 24.14], [7.284, 2.126, 24.142], [7.199, 4.521, 18.496], [5.533, 6.074, 24.515], [7.263, 0.845, 20.426], [1.517, 1.434, 14.364], [5.464, 10.266, 20.816], [9.017, 10.247, 20.818], [7.323, 6.125, 16.96], [0.28, 8.848, 22.759], [9.036, 3.27, 24.564], [3.783, 8.848, 22.756], [3.838, 5.04, 18.693], [6.011, 7.113, 18.001], [3.788, 6.126, 22.556], [0.87, 7.841, 17.725], [2.113, 10.23, 20.802], [7.278, 8.847, 22.757], [9.028, 9.96, 23.042], [7.282, 6.128, 22.556], [9.029, 0.826, 24.514], [2.038, 7.486, 20.15], [2.119, 9.12, 18.98], [5.531, 9.964, 23.045], [7.288, 3.598, 22.748], [2.033, 3.267, 24.558], [9.126, 9.035, 18.764], [5.598, 2.271, 20.749], [2.11, 3.624, 18.653], [9.34, 4.888, 20.764], [0.284, 6.128, 22.555], [5.536, 4.714, 23.033], [5.532, 0.829, 24.521], [0.28, 7.371, 24.145], [8.794, 7.886, 16.968], [3.782, 7.372, 24.145], [8.689, 2.352, 20.169], [9.028, 8.516, 24.569], [5.324, 4.911, 20.87], [5.597, 3.673, 19.346], [2.081, 4.975, 20.934], [5.343, 8.916, 18.89], [0.282, 2.125, 24.139], [2.031, 6.072, 24.511], [3.786, 3.596, 22.746], [2.032, 0.825, 24.512], [0.28, 0.877, 22.555], [10.381, 9.793, 15.413], [9.166, 3.999, 19.013], [7.278, 7.372, 24.146], [2.148, 2.36, 20.198], [0.407, 6.225, 20.486], [2.031, 9.959, 23.04], [8.468, 9.226, 15.272], [3.762, 6.196, 20.496], [4.799, 7.803, 20.368], [2.092, 5.482, 16.451], [3.762, 10.414, 18.847], [9.996, 2.519, 15.726], [3.79, 0.877, 22.558], [2.031, 8.515, 24.568], [3.83, 1.152, 20.474], [6.763, 7.662, 15.426], [7.279, 0.878, 22.558], [0.284, 3.597, 22.744], [5.529, 8.519, 24.574], [2.035, 4.711, 23.033], [9.032, 6.074, 24.513], [5.534, 3.272, 24.56], [9.598, 7.575, 19.866], [0.143, 2.573, 18.438], [0.614, 5.081, 18.782], [6.782, 1.694, 18.541], [8.167, 0.151, 13.913], [8.114, 4.122, 10.831], [7.95, 9.329, 11.676], [0.512, 1.213, 16.562], [7.272, 9.586, 19.134], [6.529, 7.309, 12.869], [4.011, 1.2, 16.86], [2.041, 0.041, 16.801], [0.834, 3.875, 13.993], [2.55, 2.842, 12.52], [6.011, 3.296, 14.474], [4.08, 6.329, 16.846], [1.761, 7.704, 14.688], [9.156, 5.293, 17.25], [1.157, 9.626, 13.657], [0.332, 6.533, 16.449], [0.178, 1.242, 20.386], [10.261, 5.559, 14.935], [2.149, 2.627, 16.866]]}, "structure_after_r2SCAN": {"cell_angstrom": [10.5, 10.5, 30.0], "elements": "O O Si O O O O O O Si Si O Si Si Si O O O Si O O O Si O O O Si Si O O Si O O O Si O Si O O Si O O O O O Si O Si O Si Si O O Si Si Si O O O O O Si O O O O Si Si O O O O Hf O O Hf Hf O O Hf O O O Hf O O O O O O O O O Hf O O O Hf Hf O O Hf O Hf O O Hf O Hf O Hf O O O Hf O Hf Hf O O O O O Hf Hf O Hf Hf Hf Hf O O O O O O Hf O O O O Hf O O O O O O O O O U O O Eu O Eu O Eu Eu O O Eu U Eu O O", "tags": "01111011100000101111101111100001011011100010001001100011011011101101010121122121111122211211222211222111122221212111122222112112111111221122222211111111111111111111111", "positions_angstrom": [[4.499, 5.243, 8.251], [2.045, 2.723, 9.86], [7.044, 0.88, 17.027], [5.375, 9.345, 14.154], [3.427, 0.213, 13.047], [5.368, 9.921, 8.081], [5.916, 10.193, 16.923], [10.281, 3.483, 12.461], [2.745, 8.029, 12.256], [0.792, 3.009, 8.901], [7.914, 2.068, 6.627], [8.447, 5.785, 8.76], [2.76, 0.124, 5.886], [0.438, 2.083, 6.116], [7.873, 5.678, 10.274], [2.792, 8.955, 5.473], [2.455, 5.466, 13.228], [8.506, 6.936, 11.087], [2.855, 6.941, 13.574], [6.258, 5.669, 10.187], [8.431, 1.749, 11.682], [0.823, 3.657, 5.732], [3.722, 8.353, 10.939], [6.401, 1.212, 10.018], [5.928, 0.88, 12.603], [4.146, 2.316, 14.579], [3.18, 3.044, 10.916], [3.788, 9.513, 8.274], [1.086, 4.467, 8.182], [6.609, 2.054, 5.622], [2.963, 7.455, 6.304], [4.076, 6.977, 10.254], [4.731, 3.863, 5.996], [6.071, 3.312, 12.11], [4.702, 5.558, 9.826], [4.02, 1.155, 5.468], [5.875, 7.783, 14.119], [3.728, 8.232, 17.749], [4.447, 6.947, 14.197], [8.201, 5.135, 7.303], [9.337, 1.757, 5.874], [6.716, 5.608, 6.734], [4.253, 1.861, 10.839], [8.079, 3.522, 7.331], [2.84, 0.066, 7.506], [6.01, 0.874, 8.496], [3.856, 4.471, 10.662], [5.057, 2.26, 6.154], [9.622, 5.495, 6.533], [9.299, 3.09, 11.274], [5.815, 1.939, 11.345], [3.342, 8.028, 7.781], [1.396, 0.926, 5.426], [5.08, 5.308, 6.722], [3.035, 1.723, 13.592], [8.781, 0.281, 12.338], [7.493, 1.018, 7.817], [10.36, 10.531, 12.186], [6.071, 5.135, 15.783], [1.676, 6.366, 6.321], [8.537, 0.221, 16.827], [4.972, 10.136, 12.82], [9.992, 2.873, 9.818], [4.261, 6.503, 5.923], [3.254, 9.436, 9.832], [9.139, 8.155, 13.538], [0.707, 5.04, 6.67], [8.141, 8.006, 12.241], [0.707, 1.94, 7.698], [4.195, 2.62, 18.465], [5.08, 1.998, 7.767], [4.987, 9.11, 11.598], [9.158, 4.728, 22.888], [0.398, 10.273, 18.547], [6.541, 1.939, 15.898], [3.907, 2.141, 23.994], [7.407, 2.142, 23.996], [7.308, 4.586, 18.394], [5.656, 6.09, 24.369], [7.349, 0.886, 20.303], [1.647, 1.404, 14.354], [5.588, 10.302, 20.7], [9.122, 10.268, 20.663], [7.412, 6.167, 16.872], [0.403, 8.864, 22.612], [9.159, 3.286, 24.418], [3.906, 8.864, 22.609], [3.904, 5.117, 18.561], [6.128, 7.178, 17.881], [3.911, 6.142, 22.41], [1.086, 7.868, 17.605], [2.25, 10.268, 20.664], [7.401, 8.862, 22.611], [9.151, 9.976, 22.895], [7.405, 6.144, 22.41], [9.152, 0.842, 24.368], [2.165, 7.526, 20.014], [2.263, 9.182, 18.854], [5.654, 9.98, 22.898], [7.411, 3.614, 22.602], [2.156, 3.283, 24.412], [9.233, 9.109, 18.722], [5.713, 2.307, 20.629], [2.232, 3.703, 18.564], [9.505, 4.902, 20.62], [0.407, 6.144, 22.409], [5.659, 4.73, 22.887], [5.655, 0.845, 24.375], [0.403, 7.387, 23.998], [8.961, 7.905, 16.884], [3.905, 7.388, 23.998], [8.734, 2.395, 19.965], [9.151, 8.532, 24.423], [5.419, 4.941, 20.724], [5.717, 3.705, 19.231], [2.19, 4.994, 20.763], [5.471, 8.949, 18.788], [0.405, 2.14, 23.992], [2.154, 6.088, 24.365], [3.909, 3.612, 22.6], [2.155, 0.841, 24.365], [0.403, 0.893, 22.409], [10.497, 9.817, 15.367], [9.267, 4.057, 18.879], [7.401, 7.388, 23.999], [2.311, 2.41, 20.071], [0.55, 6.273, 20.357], [2.154, 9.975, 22.893], [8.593, 9.282, 15.216], [3.876, 6.24, 20.374], [4.922, 7.831, 20.244], [2.086, 5.379, 16.247], [3.926, 10.471, 18.752], [10.098, 2.504, 15.651], [3.912, 0.893, 22.411], [2.154, 8.531, 24.421], [3.961, 1.195, 20.369], [6.942, 7.693, 15.323], [7.402, 0.894, 22.412], [0.407, 3.613, 22.598], [5.652, 8.535, 24.427], [2.158, 4.727, 22.887], [9.155, 6.09, 24.367], [5.657, 3.288, 24.413], [9.722, 7.583, 19.711], [0.274, 2.673, 18.336], [0.731, 5.194, 18.606], [6.796, 1.698, 18.412], [8.261, 0.217, 13.897], [8.289, 4.319, 10.994], [7.998, 9.507, 11.615], [0.644, 1.227, 16.517], [7.375, 9.638, 19.02], [6.689, 7.425, 12.78], [4.173, 1.22, 16.761], [2.176, 0.041, 16.788], [1.046, 3.969, 14.08], [2.633, 2.834, 12.47], [6.145, 3.352, 14.332], [4.126, 6.387, 16.689], [1.947, 7.705, 14.678], [9.245, 5.286, 17.099], [1.201, 9.629, 13.529], [0.403, 6.557, 16.414], [0.299, 1.328, 20.27], [10.308, 5.701, 14.824], [2.234, 2.646, 16.768]]}, "run_times": ["melt and quench of 2 cells with the learned potential PET-MAD, 64 runs (167 atoms): 3,577 to 6,317 s each on 4 vCPUs (AMD EPYC, Intel Xeon).", "r²SCAN relaxation in VASP, 128 runs (167 atoms): 1,064 to 16,756 s each on 16 vCPUs (AMD EPYC, Intel Xeon).", "HSE06 single point in VASP, 4 runs (167 atoms): 1,799 to 2,546 s each on 16 vCPUs (AMD EPYC)."]}